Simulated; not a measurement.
{"formula": "K2CdPdF6", "space_group": "Fm-3m", "property": "band gap", "method": {"name": "HSE06, without phonons or spin–orbit coupling", "program": "dft", "known_error": "In our one test on a magnet of a 4d or 5d metal HSE06's gap was about 2 eV wider than the measured one, and in 44 magnetic insulators of 3d metals it missed by 0.7 eV on average."}, "notes": ["Whether the gap is direct is judged in the zone of the magnetic cell, which is twice as large as the crystal's primitive cell and folds its bands.", "Excitations within a partly filled d shell can absorb light far below this gap.", "The remaining notes are on the crystal's structure and ground state.", "r²SCAN can choose the wrong magnetic order, or give one to a crystal that really has none."], "values": {"band_gap_eV": 3.25, "gap_type": "indirect", "least_direct_gap_eV": 3.47}, "structure": {"cell": {"a": 8.674}, "sites": [["K", "8c", 0.25, 0.25, 0.25], ["Cd", "4a", 0, 0, 0], ["Pd", "4b", 0.5, 0.5, 0.5], ["F", "24e", 0.252, 0, 0]], "relaxed_in": "r²SCAN", "starting_structure": "a calculated one from the Alexandria database"}, "ground_state": {"method": "r²SCAN", "program": "dft", "energy_above_hull_meV_per_atom": 40, "band_gap_eV": 1.61, "magnetic_order": "antiferromagnetic"}, "run_times": {"this_property": ["HSE06 single point with band energies (20 atoms, 32 k-points, bands at 1 k-point, spin-polarised): 29 s on 16 vCPUs (Intel Xeon)."]}}